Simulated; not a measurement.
{"formula": "Pt8Zn", "space_group": "I4/mmm", "property": "plasma frequency and Fermi velocity", "method": {"name": "r²SCAN", "program": "The DFT code and BoltzTraP2 26.3.1", "known_error": "In our tests on 28 metals, its plasma frequencies missed the measured ones by 13% in the median and were mostly too high, most of all in the magnets Fe and FeSn, at 1.7 and 2.6 times the measured."}, "notes": ["BoltzTraP2 interpolated the bands from 2418 irreducible k-points. The sums over the Fermi surface are at 300 K, without spin–orbit coupling. The plasma frequency is Drude's, unscreened. All electrons are taken to have one mean free path λ, which isn't calculated. Correlations that make electrons heavier are left out."], "values": {"plasma_frequency_eV": 6.32, "rms_fermi_velocity_1e5_m_per_s": 4.98, "resistivity_times_mean_free_path_1e-16_ohm_m2": 6.78, "lowest_plasma_frequency_eV": 6.18, "highest_plasma_frequency_eV": 6.6, "resistivity_times_mean_free_path_along_best_axis_1e-16_ohm_m2": 6.35, "resistivity_times_mean_free_path_along_worst_axis_1e-16_ohm_m2": 7.02}, "structure": {"cell": {"a": 8.316, "c": 3.918}, "sites": [["Pt", "8h", 0.3366, 0.3366, 0], ["Pt", "8i", 0.3296, 0, 0], ["Zn", "2a", 0, 0, 0]], "relaxed_in": "r²SCAN", "starting_structure": "a calculated one from the Open Quantum Materials Database"}, "ground_state": {"method": "r²SCAN", "program": "dft", "energy_above_hull_meV_per_atom": 10, "magnetic_order": "none"}, "notes_on_the_results": {"notes": ["The plasma frequency is 6.18 eV in the ab plane and 6.60 along c, with a root mean square of 6.32. On their own k-mesh, these sums have 0.93 states per eV and atom at the Fermi level.", "The resistivity times λ is 7.02 × 10⁻¹⁶ Ω m² in the ab plane and 6.35 along c, with a harmonic mean of 6.78."]}, "run_times": {"this_property": ["r²SCAN single point with band energies (9 atoms, 320 k-points, bands at 78 k-points): 19 s on 4 vCPUs (AMD EPYC).", "r²SCAN single point with band energies, 9 runs (9 atoms, 320 k-points): from 8 s (bands at 159 k-points) to 23 s (bands at 1,209 k-points) on 16 vCPUs (AMD EPYC), summing to 2.3 min.", "BoltzTraP2, band interpolation and Boltzmann transport, 5 runs (9 atoms, 8 bands): from 10 s (78 irreducible k-points) to 46 s (2,418 irreducible k-points) on 4 vCPUs (Intel Xeon), summing to 99 s.", "Together these used 45 vCPU-minutes."]}}